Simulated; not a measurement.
{"material": "I4/mmm Mn₂Au(110) on P-3m1 PdTe₂(0001)", "family": "joints between two conductors", "design": {"substrate": "PdTe2", "film": "Mn2Au", "fit": 1}, "method": "One abrupt interface between two stoichiometric slabs in vacuum, at 0 K, with the film strained to the substrate. Indices are on the axes of each space group's standard setting. Each crystal was relaxed beforehand in r²SCAN+rVV10 in VASP. The learned potential PET-MAD ranked its faces and endings, and with D3 chose the arrangement, and but for magnetic metals and some other magnets set the film's thinning and inner displacements and each slab's far face, which DFT holds as they are. r²SCAN+rVV10 in our DFT code (PAW, 480 eV, dipole correction) relaxed up to 6 Å on each side of the interface, and the same atoms of each slab alone, for up to three pairs of endings. The values are those of the pair with the highest work of separation less the cost of its two cuts, which is the potential's less what the bare slabs gain in DFT.", "check_against_measurements": {"summary": "The works were compared with published values for 30 pairs. The 6 pairs of solid elements, whose values rest on estimated surface energies, were 0.27 J/m² off (root mean square), but the 24 of a metal on a carbide, nitride or boride, mostly measured as liquid drops and then raised by 28% (the median by which the solid metals' calculated surface energies exceed their liquids' measured surface tensions), were 1.3 J/m² too high on average, and their differences hardly beat predicting none (1.15 against 1.26 J/m²). The work functions of 41 faces, nearly all of elements, were 0.31 eV off, and 0.11 eV too low on average. Works between other compounds, and the distance, are unchecked. About a fifth of the library was added after this comparison: most of its magnets, ordered alloys and semimetals, every crystal of over 24 atoms, and those with Pr, Nd or a noble gas.", "properties": {"work of separation": {"bar": "missed, with an error in a change of 1.18 J/m², against a bar of 0.45 and 1.44 for predicting no change", "least_change_taken_as_resolved": "1.45 J/m²"}, "contact potential": {"bar": "missed, with an error in a change of 0.41 eV, against a bar of 0.30 and 0.82 for predicting no change", "least_change_taken_as_resolved": "0.45 eV"}}}, "warnings": ["r²SCAN often makes a magnetic metal's moments too large, as it may Mn₂Au's.", "Nothing tests how far the two crystals would react in time, or whether this interface could be grown. Other faces, endings or oxygen contents can give very different values."], "substrate": {"formula": "PdTe2", "space_group": "P-3m1", "lattice_lengths_A": [4.056, 4.056, 5.169], "face": "(0001)", "cells_in_the_ending": 1, "outer_planes_before_relaxing": "Te, Pd at 1.4 Å, Te at 2.7 Å", "on_the_relaxed_bare_face": "each element's outermost atom lies at a depth of 0.0 Å for Te and 1.4 Å for Pd", "bare_work_function_eV": 4.88}, "film": {"formula": "Mn2Au", "space_group": "I4/mmm", "lattice_lengths_A": [3.306, 3.306, 8.453], "face": "(110)", "cells_in_the_ending": 1, "outer_planes_before_relaxing": "Mn₂Au, Mn₂Au at 2.3 Å", "on_the_relaxed_bare_face": "each element's outermost atom lies at a depth of 0.0 Å for Mn and 0.0 Å for Au", "space_group_note": "The group is that without the spins. The cell was relaxed in a magnetic order of lower symmetry.", "note": "The lattice lengths are the unstrained crystal's, and the bare levels the strained film's.", "bare_work_function_eV": 4.76}, "fit": "3 cells of Mn₂Au(110) on 4 of PdTe₂(0001), with [3-31] along [11-20], in 57.0 Å² and 81 atoms; the film is strained by +0.2% and −4.0% in the plane and +2.1% along its normal", "values": {"work_of_separation_J_per_m2": 1.54, "shortest_distance_across_A": 2.65, "contact_potential_eV": -0.12}, "standard_errors": {}, "definitions": {"work_of_separation_J_per_m2": "The energy to part the interface into two relaxed slabs, with the film still strained.", "shortest_distance_across_A": "The shortest distance between an atom of the substrate and one of the film.", "contact_potential_eV": "The film's work function less the substrate's, on the bare faces that join."}, "search": ["the learned potential PET-MAD, with D3's dispersion, relaxed 32 placings, and has a work of separation of 2.29 J/m² for this one", "PdTe₂ ends, before relaxing and in one cell of its face, in Te, Pd at 1.4 Å, Te at 2.7 Å", "Mn₂Au ends, before relaxing and in one cell of its face, in Mn₂Au, Mn₂Au at 2.3 Å", "the potential has no spin, and was given V in place of Mn", "in the search, magnetic Mn₂Au kept its bulk's structure throughout"], "other_endings": [], "bonding": "shortest distance across 2.65 Å (Mn–Te, the film's atom first); contacts within 1.17 times their covalent radii and 0.7 Å of both atoms' shortest: Mn–Te 10.5 per nm² at 2.65–2.98 Å, Au–Te 5.3 per nm² at 2.79–3.17 Å", "magnetism": ["bulk Mn₂Au is antiferromagnetic, with 4.0 µB on Mn, which came lowest from 8 collinear starts in VASP's r²SCAN before it was relaxed, by 216 meV for each magnetic atom; longer and non-collinear orders weren't tried, and the real crystal's may differ", "in our DFT code's spheres, which differ from VASP's, its magnetic atoms nearest the interface have 3.8 to 4.0 µB on Mn, against 4.1 µB on Mn at the bare face; inside the slab they have 3.9 µB on Mn", "Mn₂Au's cells are counted as magnetic ones, and its slab's moments needn't cancel", "with spins started as in the bulk, the joined cell has 0.0 µB, and its parts 0.0"], "moments_of_the_structures_atoms_bohr_magnetons": [0.0, -0.0, 0.0, -0.01, 0.01, -0.01, 0.01, -0.03, -0.03, 0.0, -0.0, -0.0, -0.0, 0.01, -0.0, 0.02, -0.0, 0.02, -0.0, 0.0, -0.0, 0.0, -0.01, 0.0, -0.0, 0.03, -0.02, -0.0, 0.0, -0.0, 0.01, 0.0, 0.0, -0.0, 0.02, 0.02, 4.07, -4.07, -0.0, 3.9, -3.9, 0.0, 3.9, -3.9, 0.0, 3.91, -3.9, 0.01, 3.94, -3.98, -0.01, 4.07, -4.07, 0.0, 3.9, -3.9, 0.0, 3.92, -3.89, 0.0, 3.84, -3.93, -0.0, 4.03, -3.83, -0.01, 4.07, -4.07, 0.0, 3.9, -3.9, 0.0, 3.9, -3.92, 0.0, 3.9, -3.84, -0.01, 3.8, -3.93, 0.01], "structure": {"cell_A": [[8.111, 0.0, 0.0], [-4.056, 7.025, 0.0], [0.0, 0.0, 38.4]], "symbols": "Te Pd Te Te Pd Te Te Pd Te Te Pd Te Te Pd Te Te Pd Te Te Pd Te Te Pd Te Te Pd Te Te Pd Te Te Pd Te Te Pd Te Mn Mn Au Mn Mn Au Mn Mn Au Mn Mn Au Mn Mn Au Mn Mn Au Mn Mn Au Mn Mn Au Mn Mn Au Mn Mn Au Mn Mn Au Mn Mn Au Mn Mn Au Mn Mn Au Mn Mn Au", "substrate_atoms": 36, "positions_from_the_learned_potential_A": [[2.03, 1.17, 6.67], [4.05, 7.02, 8.04], [-0.0, 2.34, 9.38], [2.03, 1.17, 11.85], [0.0, 0.0, 13.21], [0.0, 2.34, 14.58], [2.07, 1.18, 16.92], [-4.0, 6.99, 18.25], [0.05, 2.26, 19.7], [-0.0, 4.68, 6.67], [6.08, 3.51, 8.04], [-2.03, 5.85, 9.38], [0.0, 4.68, 11.85], [-2.03, 3.51, 13.21], [-2.03, 5.85, 14.58], [-0.05, 4.71, 16.86], [6.1, 3.46, 18.3], [-1.78, 5.7, 19.86], [6.08, 1.17, 6.67], [-0.0, 7.02, 8.04], [4.05, 2.34, 9.38], [6.08, 1.17, 11.85], [4.06, -0.0, 13.21], [4.06, 2.34, 14.58], [6.1, 1.16, 16.93], [4.1, 0.02, 18.31], [3.84, 2.5, 19.9], [4.05, 4.68, 6.67], [2.03, 3.51, 8.04], [2.02, 5.85, 9.38], [4.06, 4.68, 11.85], [2.03, 3.51, 13.21], [2.03, 5.85, 14.58], [4.07, 4.66, 16.91], [1.97, 3.56, 18.23], [2.08, 5.89, 19.73], [3.86, 4.12, 31.73], [-1.56, 4.14, 31.73], [5.2, 1.79, 31.73], [-2.22, 5.29, 29.34], [4.52, 2.97, 29.34], [-0.88, 2.96, 29.34], [3.86, 4.12, 26.95], [-1.56, 4.14, 26.95], [5.2, 1.79, 26.95], [-2.22, 5.29, 24.56], [4.52, 2.97, 24.56], [-0.88, 2.96, 24.56], [3.86, 4.12, 22.18], [-1.56, 4.14, 22.18], [5.2, 1.79, 22.18], [-0.2, 6.46, 31.73], [2.49, 6.49, 31.73], [1.15, 4.13, 31.73], [5.89, 0.6, 29.34], [0.46, 5.32, 29.34], [3.18, 5.3, 29.34], [-0.2, 6.46, 26.95], [2.49, 6.49, 26.95], [1.15, 4.13, 26.95], [5.89, 0.6, 24.56], [0.46, 5.32, 24.56], [3.18, 5.3, 24.56], [-0.2, 6.46, 22.18], [2.49, 6.49, 22.18], [1.15, 4.13, 22.18], [-0.2, 1.77, 31.73], [2.49, 1.8, 31.73], [-2.91, 6.47, 31.73], [1.83, 2.95, 29.34], [0.46, 0.63, 29.34], [3.18, 0.62, 29.34], [-0.2, 1.77, 26.95], [2.49, 1.8, 26.95], [-2.91, 6.47, 26.95], [1.83, 2.95, 24.56], [0.46, 0.63, 24.56], [3.18, 0.62, 24.56], [-0.2, 1.77, 22.18], [2.49, 1.8, 22.18], [-2.91, 6.47, 22.18]], "relaxed_positions_A": [[2.03, 1.17, 6.67], [4.05, 7.02, 8.04], [-0.0, 2.34, 9.38], [2.03, 1.17, 11.85], [0.0, 0.0, 13.21], [0.0, 2.34, 14.58], [2.06, 1.19, 16.93], [-4.02, 7.02, 18.28], [-0.02, 2.34, 19.67], [-0.0, 4.68, 6.67], [6.08, 3.51, 8.04], [-2.03, 5.85, 9.38], [0.0, 4.68, 11.85], [-2.03, 3.51, 13.21], [-2.03, 5.85, 14.58], [-0.02, 4.71, 16.86], [6.08, 3.5, 18.29], [-1.95, 5.81, 19.75], [6.08, 1.17, 6.67], [-0.0, 7.02, 8.04], [4.05, 2.34, 9.38], [6.08, 1.17, 11.85], [4.06, 0.0, 13.21], [4.06, 2.34, 14.58], [6.09, 1.17, 16.95], [4.09, 0.01, 18.32], [3.97, 2.38, 19.86], [4.05, 4.68, 6.67], [2.03, 3.51, 8.04], [2.02, 5.85, 9.38], [4.06, 4.68, 11.85], [2.03, 3.51, 13.21], [2.03, 5.85, 14.58], [4.06, 4.66, 16.92], [2.0, 3.53, 18.28], [2.09, 5.85, 19.71], [3.86, 4.11, 31.7], [-1.56, 4.14, 31.7], [5.21, 1.79, 31.7], [-2.22, 5.28, 29.31], [4.52, 2.97, 29.31], [-0.88, 2.96, 29.31], [3.86, 4.11, 26.92], [-1.56, 4.14, 26.92], [5.21, 1.79, 26.92], [-2.23, 5.28, 24.57], [4.52, 2.96, 24.58], [-0.89, 2.97, 24.56], [3.83, 4.13, 22.16], [-1.54, 4.12, 22.1], [5.24, 1.77, 22.3], [-0.19, 6.46, 31.7], [2.5, 6.48, 31.7], [1.15, 4.13, 31.7], [5.89, 0.6, 29.31], [0.47, 5.31, 29.31], [3.18, 5.3, 29.31], [-0.19, 6.46, 26.92], [2.5, 6.48, 26.92], [1.15, 4.13, 26.92], [5.89, 0.6, 24.59], [0.47, 5.31, 24.53], [3.18, 5.29, 24.57], [-0.18, 6.48, 22.04], [2.51, 6.48, 22.27], [1.13, 4.13, 22.2], [-0.19, 1.77, 31.7], [2.5, 1.8, 31.7], [-2.9, 6.47, 31.7], [1.84, 2.94, 29.31], [0.47, 0.63, 29.31], [3.18, 0.62, 29.31], [-0.19, 1.77, 26.92], [2.5, 1.8, 26.92], [-2.9, 6.47, 26.92], [1.82, 2.95, 24.54], [0.47, 0.62, 24.58], [3.18, 0.61, 24.5], [-0.19, 1.77, 22.26], [2.48, 1.8, 22.16], [-2.91, 6.48, 22.28]], "largest_force_eV_per_A": 0.049}, "run_times": ["structure search with the learned potential PET-MAD and D3 (81 atoms): 89 s on 16 vCPUs (AMD EPYC).", "r²SCAN+rVV10 relaxation of a slab in our DFT code, 3 runs (36 to 81 atoms): 56 to 457 s each on 16 vCPUs (Intel Xeon).", "r²SCAN+rVV10 single point of a slab in our DFT code (81 atoms): 401 s on 60 vCPUs (Intel Xeon).", "r²SCAN+rVV10 single point of a slab in our DFT code, 2 runs (36 to 45 atoms): 148 to 161 s each on 16 vCPUs (Intel Xeon)."]}